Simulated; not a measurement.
{"property": "binding energies and charge levels of a defect pair", "host": "germanium", "formula": "Ge", "space_group": "Fd-3m", "defect": "C on a site of Ge next to P on a site of Ge", "symbol": "C_Ge–P_Ge", "method": "The defects' values and the gaps are calculated by DFT, and not measured. The main ones are the hybrid HSE06's, with r²SCAN's beside them where those were obtained. The program is the DFT code, a plane-wave PAW code, at 420 eV, with one mean-value k-point in each supercell. In every functional the cell is held at r²SCAN's lattice, and the host's sites and the distances between them are r²SCAN's. At each charge r²SCAN relaxed many starts in the small cell (sites, bonds made or broken, spins and random moves), and the best of those in the main cell. HSE06 then relaxed the best few at the charges that might be stable, with further starts where a carrier might settle on one atom. In the main cell the lowest states' energies add r²SCAN's change from that k-point to a 2×2×2 mesh. Charged cells have Kumagai and Oba's correction (Phys. Rev. B 89, 195205), by our own code, with the static permittivity. Band edges are the perfect crystal's in the same functional, a hybrid's from a coarse mesh plus r²SCAN's change to a fine one, and they aren't shifted to the measured gap. As a check of the size, r²SCAN's lowest structures were relaxed again in the large cell. There is no spin–orbit coupling, dispersion term or vibrational energy. Each run's spin is collinear and fixed. Open shells with no net spin were tried only on dangling bonds in a covalent crystal, or where some moments had turned over by themselves. Holes on separate anions were mostly tried only with parallel spins, so their net spin is undecided.", "known_error": "Against 60 measured levels of pairs, most of them in Si and none a deep one in an oxide, this method's HSE06 missed by 0.09 eV on average and by at most 0.42, so close levels or spins may be in the wrong order, and 14 of the 60 came out metastable or at or beyond a band's edge. Against 18 measured binding energies HSE06 missed by 0.21 eV on average and by at most 0.74, nearly always binding too strongly. Other functionals' values weren't checked against measurements. Levels in wide-gap oxides and nitrides are probably less sure, since they move with the share of exact exchange. The large cell moved about 95% of r²SCAN's levels and bindings by 0.09 eV or less, though it tends to move a layered host's further. Searching 61 defects again, with three times the random moves, found a lower state in HSE06 for 5 of them, by 0.2 to 0.5 eV, and at 7 of 183 stable charges.", "definitions": "The two parts are nearest neighbours of their kinds of site, and an interstitial lies beside its partner or on an atom beside it. A binding energy is the separate parts' energy less the pair's, so it's positive where they attract. At a fixed charge the parts share it in the cheapest way that their counted states allow, which may leave a hole (h⁺) or an electron (e⁻) to the crystal. At a given Fermi level each has its own stable charge, and electrons come and go at that level. A neutral defect is the lowest of its neutral state and its charged ones with their carriers given to the crystal, at the band's edge or self-trapped. Each charge has the lowest sites, shape and spin that were found for it, so a level may join states on unlike sites. Levels are thermodynamic. Stable charges, structures and unlabelled values are HSE06's. A level at or just beyond an edge is of a localised state, and may lie inside the real gap, above all where HSE06's is too narrow. Another functional's values are for the same charges, from its own valence band, and may lie outside its own gap. They're left out where no such state was obtained in it, or its lowest isn't counted. A state isn't counted if a carrier has over 30% of its weight spread on the far half of the atoms, so shallow, hydrogen-like levels are missing, and such a donor or acceptor shows as charged across the gap. Nor is one in which the host breaks down at an extreme charge, by joining its anions with more holes than the parts bring or by further atoms leaving their sites, though most that have a milder charge's shape do count, as do most pairs with v_O at +2. Such states weren't searched in full. A state's energy is its cell's less the perfect cell's, with its electrons exchanged at the valence band's top and no reservoir for its atoms. Its nearest atoms are in Å from its middle. An atom's moment is the spin in its share of the cell, which can be a neighbour's dangling bond's. A small v is a vacancy.", "notes_with_values_in_HSE06_unless_they_name_another_method": [], "band_gap_eV": {"HSE06": 0.75, "r2SCAN": 0.35}, "binding_energies": {"at_fixed_charge": [{"reaction": "C_Ge(0) + P_Ge(+1) → C_Ge–P_Ge(+1)", "binding_eV": {"HSE06": -0.46, "r2SCAN": -0.43, "r2SCAN_in_the_large_cell": -0.42}}, {"reaction": "C_Ge(0) + P_Ge(+1) + e⁻ → C_Ge–P_Ge(0)", "binding_eV": {"HSE06": -0.13}}, {"reaction": "C_Ge(0) + P_Ge(+1) + 2 e⁻ → C_Ge–P_Ge(-1)", "binding_eV": {"HSE06": 0.06}}], "by_fermi_level_in_HSE06": [{"fermi_level": "the valence band's top", "reaction": "C_Ge(0) + P_Ge(+1) → C_Ge–P_Ge(+1)", "binding_eV": {"HSE06": -0.46}}, {"fermi_level": "mid-gap", "reaction": "C_Ge(0) + P_Ge(+1) → C_Ge–P_Ge(+1)", "binding_eV": {"HSE06": -0.46}}, {"fermi_level": "the conduction band's bottom", "reaction": "C_Ge(0) + P_Ge(+1) + 2 e⁻ → C_Ge–P_Ge(-1)", "binding_eV": {"HSE06": 0.06}}], "between_neutral_defects_in_HSE06": {"binding_eV": {"HSE06": -0.13}, "with_their_carriers_in_the_crystal": ["P_Ge(+1)"]}, "further_apart_in_r2SCAN": {"charge": 1, "about": "Some pairings beyond nearest neighbours, on the nearest pair's kinds of site, each relaxed once at its spin, with no search. A negative energy means that it's bound more strongly.", "pairings": [{"sites_apart_Å": 4.01, "energy_above_the_nearest_pair_eV": {"r2SCAN": -0.39}}, {"sites_apart_Å": 4.71, "energy_above_the_nearest_pair_eV": {"r2SCAN": -0.49}}, {"sites_apart_Å": 5.68, "energy_above_the_nearest_pair_eV": {"r2SCAN": -0.44}}]}}, "stable_charges_in_HSE06": [1, 0, -1], "charge_transition_levels": [{"transition": "(+1/0)", "above_valence_band_eV": {"HSE06": 0.41, "r2SCAN": 0.14, "r2SCAN_in_the_large_cell": 0.17}, "below_conduction_band_in_HSE06_eV": 0.34}, {"transition": "(0/-1)", "above_valence_band_eV": {"HSE06": 0.56, "r2SCAN": 0.39, "r2SCAN_in_the_large_cell": 0.4}, "below_conduction_band_in_HSE06_eV": 0.19}], "parts_alone": {"C_Ge": {"stable_charges_in_HSE06": [0], "charge_transition_levels": []}, "P_Ge": {"stable_charges_in_HSE06": [1], "charge_transition_levels": []}}, "states": [{"method": "HSE06, with r²SCAN's change to the finer mesh in its energy", "charge": 1, "stable_for_fermi_levels_eV": [0.0, 0.41], "net_spin_μB": 0, "structure": "One P lies 0.39 Å from a 4-fold site of Ge, with 1 C at 1.95 Å and 3 Ge at 2.49 Å. One C lies on a 4-fold site of Ge, with 1 P at 1.95 Å and 3 Ge at 2.14 Å. Those two atoms are 1.95 Å apart.", "energy_eV": {"HSE06": 7587.639}, "of_which_Kumagai_Oba_correction_eV": 0.019, "nearest_atoms": ["P -0.56 -0.56 0.56", "C 0.56 0.56 -0.56", "Ge 1.83 1.83 0.61", "Ge 1.83 -0.61 -1.83", "Ge -0.61 1.83 -1.83", "Ge -2.10 -2.10 -0.64", "Ge 0.64 -2.11 2.11", "Ge -2.11 0.64 2.11"]}, {"method": "HSE06, with r²SCAN's change to the finer mesh in its energy", "charge": 0, "stable_for_fermi_levels_eV": [0.41, 0.56], "net_spin_μB": 1, "structure": "One C lies 0.61 Å from a 4-fold site of Ge, with 3 Ge at 2.00 Å. One P lies on a 4-fold site of Ge, with 3 Ge at 2.37 Å and 1 C at 3.06 Å. Those two atoms are 3.06 Å apart. Its largest moments, in μB, are 0.66 on C.", "energy_eV": {"HSE06": 7588.052}, "of_which_Kumagai_Oba_correction_eV": 0, "nearest_atoms": ["C -0.89 0.88 -0.88", "P 0.89 -0.88 0.88", "Ge -1.83 -0.60 -1.83", "Ge -1.83 1.83 0.60", "Ge 0.60 1.83 -1.83", "Ge 2.29 0.40 2.29", "Ge 2.29 -2.29 -0.40", "Ge -0.40 -2.29 2.29"]}, {"method": "HSE06, with r²SCAN's change to the finer mesh in its energy", "charge": -1, "stable_for_fermi_levels_eV": [0.56, 0.75], "net_spin_μB": 0, "structure": "One C lies 0.71 Å from a 4-fold site of Ge, with 3 Ge at 1.93 to 1.94 Å. One P lies on a 4-fold site of Ge, with 3 Ge at 2.36 to 2.37 Å. Those two atoms are 3.19 Å apart.", "energy_eV": {"HSE06": 7588.614}, "of_which_Kumagai_Oba_correction_eV": 0.119, "nearest_atoms": ["C -0.93 0.92 -0.92", "P 0.93 -0.92 0.92", "Ge -1.80 -0.57 -1.80", "Ge -1.80 1.80 0.57", "Ge 0.57 1.79 -1.79", "Ge 2.32 0.36 2.33", "Ge 2.33 -2.33 -0.36", "Ge -0.36 -2.32 2.32"]}], "search": {"charges_tried": [-3, -2, -1, 0, 1, 2, 3], "r2SCAN_relaxations_in_the_small_cell": 298, "r2SCAN_relaxations_in_the_main_cell": 24, "HSE06_relaxations": 4}, "host_crystal": {"lattice": "relaxed in r²SCAN", "primitive_cell_Å": ["0.0000 2.8377 -2.8377", "-2.8373 -2.8377 0.0000", "0.0000 2.8377 2.8377"], "atoms_Å": ["Ge -2.1280 0.7094 -2.1283", "Ge -0.7093 2.1283 2.1283"], "static_permittivity_in_r2SCAN_xx_yy_zz": [17.6, 17.6, 17.6], "supercells": {"small": {"atoms": 64, "nearest_image_Å": 11.3}, "main": {"atoms": 216, "nearest_image_Å": 17.0, "matrix": [[3, 6, 3], [3, 0, 3], [3, 0, -3]], "k_point": [0.23, -0.23, -0.25]}, "large": {"atoms": 440, "nearest_image_Å": 23.7}}}, "run_times": ["search of many r²SCAN relaxations, four at a time, in the small cell, 10 runs (64 atoms): 697 to 2,868 s each on 16 vCPUs (AMD EPYC).", "r²SCAN relaxation, in the main cell: 79 s on 32 vCPUs (AMD EPYC).", "r²SCAN relaxation, in the main cell, 27 runs: 6 to 16 s each on one H100.", "HSE06 band edges, in the primitive cell (2 atoms): 10 s on 32 vCPUs (AMD EPYC).", "r²SCAN band edges, in the primitive cell, 2 runs (2 atoms): 6 to 20 s each on 32 vCPUs (AMD EPYC).", "HSE06 relaxation, in the main cell, 5 runs: 16 to 43 s each on one H100.", "r²SCAN single point, in the main cell on 2×2×2 k-points: 239 s on 32 vCPUs (AMD EPYC).", "r²SCAN single point, in the main cell on 2×2×2 k-points, 11 runs: 10 to 21 s each on one H100.", "r²SCAN single point, in the main cell, 3 runs: 5 to 8 s each on one H100.", "r²SCAN relaxation, in the large cell, 4 runs: 14 to 36 s each on one H100."]}